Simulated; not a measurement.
{"material": "amorphous SiO₂/largely crystalline HfO₂ with an oxide layer of 75% W and 25% Pb", "family": "dipole layers between amorphous silica and largely crystalline hafnia", "design": {"dopant": "Pb", "codopant": "W", "share": 75}, "added_cations_1e14_per_cm2": {"Pb": 1.81, "W": 5.44}, "method": "Learned potentials made this structure. NEP89 quenched the two films, and PET-MAD relaxed them, and then, with every mass set to 25 u, melted the middle of the stack at 5000 K, held it at 3200 K for 4.5 ps, cooled it to 1400 K in 9 ps and then to 100 K, and relaxed it. r²SCAN at 500 eV (PAW, Γ point, dipole correction) then relaxed it for up to 12 steps, towards 0.12 eV/Å. Atoms tagged 0 stayed where the potentials put them, and those tagged 2 moved as one body. The undoped stacks' and crystalline oxides' values were calculated beforehand in the DFT code, with the same PAW files. A threshold shift is the vacuum step of a blank, which is the same stack with a layer of HfO₂, less this stack's.", "check_against_measurements": "This method missed its check: for six elements, differences between mean shifts were 0.32 V off, where 0.25 was allowed and predicting no change gives 0.44. That supports a large change's direction, and not its size. The other quantities are unchecked. No measured shift was compared for Pb. No measured shift was compared for W.", "limits": "There is no silicon channel, gate metal or fixed charge, and the layer was put at the interface by hand. The potentials have no explicit long-range electrostatics. PET-MAD's energies favour large dipoles more than r²SCAN's do, so it probably exaggerates differences between layers. The slab's free faces can set its gap. The melt's height is fixed by an assumed volume for each oxide, which the added thickness mostly repeats.", "note": "This is one small glass. Its step scatters from glass to glass by 0.6 to 1.2 V, depending on the layer, so only the mean of many is a prediction. A state's shares are as the DFT code divides it among the atoms, and another division would give other shares.", "zero_of_the_shifts": "The blank only adds HfO₂ to HfO₂, which should shift nothing, yet its vacuum step lies 0.26 ± 0.05 V from that of the stack with no layer, for an unknown cause. So the zero of these shifts is unsure by about that much, and those from the blank were mostly more negative than the measured ones.", "threshold_shift_of_all_cells_V": {"mean": -0.523, "standard_error": 0.065, "cells": 128, "mean_from_the_stack_with_no_layer": -0.258}, "r2SCAN": {"vacuum_step_hafnia_less_silica_eV": 0.338, "slab_gap_eV": 1.674, "highest_filled_state_shares": {"O": 0.95, "Si": 0.0, "Hf": 0.05, "W": 0.0, "Pb": 0.0}, "lowest_empty_state_shares": {"O": 0.38, "Si": 0.01, "Hf": 0.02, "W": 0.59, "Pb": 0.01}, "threshold_shift_V": -2.129, "largest_force_left_eV_per_angstrom": 0.214, "dopants": {"Pb": {"effective_coordination_number": 3.29, "oxygen_bond_angstrom": 2.362, "share_of_its_oxygens_on_Si": 0.17, "share_of_its_oxygens_on_Hf": 0.33}, "W": {"effective_coordination_number": 4.38, "oxygen_bond_angstrom": 1.826, "share_of_its_oxygens_on_Si": 0.04, "share_of_its_oxygens_on_Hf": 0.6}}, "Si_O_Si_bridges": 47, "oxygens_on_one_Si": 2, "O_O_bonds": 0}, "structure_from_the_learned_potentials": {"cell_angstrom": [10.5, 10.5, 31.0], "elements": "O O Si O Si O Si O O O O Si O Si O O Si O O O O O O Si O O O O Si O O O Si Si Si O O Si O O Si O Si O O Si Si O O Si O Si Si O Si Si O O O O O O O O O O O Si O O Si Si Hf O O Hf O Hf Hf O O O O O O Hf O Hf O O O O O Hf Hf O Hf Hf O O Hf Hf O O Hf Hf Hf O O Hf O Hf O O O O O O Hf Hf O O O Hf O Hf O O O O O O O O O O O O Hf O O O Hf Hf O O O O O W O Pb W O O W O O O O O W O W O Pb O O O O O W", "tags": "1110001100010010101011111100111101111010010011000101000010111001101101012222221122122222112122221221112112112121112222121212112111211111211211211111111111111111111111111111", "positions_angstrom": [[7.325, 2.816, 10.579], [3.513, 5.473, 10.181], [0.52, 6.191, 11.04], [10.055, 2.446, 9.224], [4.059, 4.326, 6.274], [10.076, 6.903, 8.065], [3.349, 6.166, 11.63], [7.622, 1.181, 12.563], [9.13, 8.247, 6.187], [6.52, 6.773, 8.028], [8.006, 0.011, 6.119], [4.375, 8.885, 10.872], [5.602, 4.932, 6.208], [1.937, 6.441, 5.966], [1.116, 7.308, 10.024], [5.473, 0.71, 6.856], [6.166, 5.32, 12.153], [7.048, 4.171, 8.26], [7.207, 6.575, 12.49], [9.766, 10.467, 7.972], [8.783, 0.288, 10.343], [5.643, 8.145, 10.223], [3.614, 9.656, 9.664], [2.941, 0.637, 9.631], [4.88, 3.31, 9.558], [9.762, 6.822, 11.867], [3.003, 5.303, 5.428], [2.064, 6.485, 7.591], [8.635, 0.061, 11.926], [10.074, 4.057, 17.214], [2.096, 3.354, 9.531], [6.349, 5.208, 10.55], [3.913, 1.186, 6.7], [8.281, 7.507, 11.63], [6.414, 3.818, 9.697], [4.724, 9.95, 12.062], [1.777, 5.792, 12.024], [9.46, 9.825, 6.482], [9.028, 3.396, 12.602], [7.665, 1.368, 8.313], [1.809, 9.397, 6.223], [8.079, 7.62, 10.026], [6.841, 5.403, 7.205], [6.835, 9.361, 8.232], [8.194, 9.016, 12.266], [0.609, 3.256, 10.159], [6.793, 7.977, 9.087], [0.389, 10.054, 5.698], [3.007, 0.001, 5.99], [3.724, 0.706, 12.36], [3.948, 2.685, 5.981], [3.5, 4.131, 9.29], [1.074, 7.456, 8.426], [0.328, 6.162, 5.661], [9.141, 1.09, 8.988], [9.542, 6.713, 6.539], [2.184, 0.195, 12.57], [3.537, 4.511, 7.754], [3.65, 1.45, 10.891], [3.979, 1.567, 13.7], [0.057, 4.775, 10.386], [3.166, 1.264, 8.146], [1.465, 8.93, 7.786], [0.83, 2.481, 11.6], [3.434, 7.76, 11.532], [2.218, 7.992, 5.461], [10.171, 0.238, 12.42], [7.621, 2.799, 12.196], [8.254, 5.712, 6.425], [1.364, 0.484, 10.121], [6.946, 0.243, 7.362], [0.986, 0.83, 11.702], [9.935, 8.858, 25.135], [2.932, 2.36, 23.566], [8.181, 4.764, 25.562], [8.184, 0.95, 24.047], [9.93, 2.362, 23.563], [4.683, 0.95, 24.05], [0.289, 6.671, 17.951], [8.233, 1.066, 21.773], [2.932, 7.608, 23.55], [1.184, 10.002, 25.567], [6.491, 7.189, 19.408], [8.187, 10.006, 25.568], [9.934, 5.081, 23.747], [6.434, 8.859, 25.139], [6.432, 10.335, 23.757], [1.185, 6.196, 24.03], [4.756, 1.049, 21.908], [6.334, 2.265, 19.557], [4.68, 10.006, 25.572], [1.244, 6.268, 21.872], [9.939, 7.608, 23.547], [2.934, 3.614, 25.148], [6.433, 3.617, 25.143], [8.181, 2.32, 25.519], [2.957, 1.815, 21.2], [9.932, 3.615, 25.145], [9.935, 10.335, 23.751], [7.3, 10.206, 19.139], [4.948, 7.086, 18.135], [2.63, 9.575, 19.024], [4.685, 2.318, 25.523], [9.44, 1.821, 19.22], [6.427, 7.179, 21.474], [1.184, 0.949, 24.045], [9.969, 2.124, 21.289], [9.546, 7.463, 19.591], [1.183, 7.56, 25.505], [9.979, 5.87, 21.004], [1.184, 4.758, 25.563], [0.7, 2.367, 18.219], [6.97, 0.171, 16.348], [2.048, 9.088, 20.842], [6.434, 5.082, 23.742], [8.186, 7.566, 25.501], [6.429, 2.361, 23.563], [2.935, 5.079, 23.749], [2.792, 7.397, 21.42], [8.184, 6.199, 24.028], [1.223, 8.5, 17.593], [4.685, 4.763, 25.564], [8.238, 6.48, 21.888], [2.933, 8.857, 25.138], [1.159, 1.164, 21.952], [8.022, 8.292, 18.57], [1.179, 2.315, 25.52], [4.576, 6.555, 21.887], [6.381, 4.895, 20.926], [6.238, 9.11, 21.246], [6.435, 7.612, 23.549], [1.233, 0.375, 18.277], [1.362, 2.664, 20.012], [10.228, 8.976, 15.302], [7.721, 2.665, 16.754], [4.325, 0.903, 16.172], [4.687, 7.565, 25.501], [4.218, 9.076, 17.636], [6.479, 0.52, 20.965], [2.933, 10.333, 23.754], [9.541, 3.985, 21.182], [3.511, 0.677, 19.678], [4.684, 6.198, 24.028], [8.261, 0.929, 17.802], [8.952, 6.777, 17.171], [1.9, 0.196, 15.637], [10.045, 1.181, 16.604], [4.611, 5.653, 12.546], [2.554, 6.506, 14.301], [0.441, 9.986, 16.536], [6.5, 3.859, 12.809], [0.098, 4.121, 13.774], [5.343, 9.896, 16.309], [2.28, 2.547, 16.893], [4.817, 5.02, 18.492], [5.559, 3.928, 19.761], [6.518, 8.171, 17.055], [4.053, 3.481, 20.627], [3.444, 3.843, 15.06], [0.582, 5.443, 19.362], [5.184, 9.11, 14.806], [8.277, 4.338, 16.977], [1.814, 5.722, 16.816], [3.118, 5.56, 15.602], [4.582, 6.406, 16.211], [7.917, 7.54, 15.2], [1.361, 2.29, 14.319], [7.808, 5.151, 15.451], [9.253, 9.612, 17.627], [7.395, 4.716, 18.451], [3.441, 7.462, 19.424], [2.809, 1.918, 15.266]]}, "structure_after_r2SCAN": {"cell_angstrom": [10.5, 10.5, 31.0], "elements": "O O Si O Si O Si O O O O Si O Si O O Si O O O O O O Si O O O O Si O O O Si Si Si O O Si O O Si O Si O O Si Si O O Si O Si Si O Si Si O O O O O O O O O O O Si O O Si Si Hf O O Hf O Hf Hf O O O O O O Hf O Hf O O O O O Hf Hf O Hf Hf O O Hf Hf O O Hf Hf Hf O O Hf O Hf O O O O O O Hf Hf O O O Hf O Hf O O O O O O O O O O O O Hf O O O Hf Hf O O O O O W O Pb W O O W O O O O O W O W O Pb O O O O O W", "tags": "1110001100010010101011111100111101111010010011000101000010111001101101012222221122122222112122221221112112112121112222121212112111211111211211211111111111111111111111111111", "positions_angstrom": [[7.343, 2.83, 10.589], [3.451, 5.476, 10.191], [0.571, 6.219, 11.073], [10.055, 2.446, 9.224], [4.059, 4.326, 6.274], [10.076, 6.903, 8.065], [3.38, 6.192, 11.646], [7.722, 1.231, 12.582], [9.13, 8.247, 6.187], [6.52, 6.773, 8.028], [8.006, 0.011, 6.119], [4.408, 8.895, 10.87], [5.602, 4.932, 6.208], [1.937, 6.441, 5.966], [1.139, 7.317, 10.021], [5.473, 0.71, 6.856], [6.239, 5.364, 12.132], [7.048, 4.171, 8.26], [7.246, 6.622, 12.472], [9.766, 10.467, 7.972], [8.828, 0.308, 10.354], [5.65, 8.117, 10.22], [3.682, 9.669, 9.642], [2.995, 0.64, 9.641], [4.891, 3.347, 9.576], [9.795, 6.849, 11.864], [3.003, 5.303, 5.428], [2.064, 6.485, 7.591], [8.712, 0.096, 11.943], [11.115, 4.489, 17.815], [2.106, 3.326, 9.505], [6.409, 5.236, 10.528], [3.913, 1.186, 6.7], [8.316, 7.548, 11.632], [6.433, 3.836, 9.709], [4.767, 9.943, 12.062], [1.81, 5.893, 12.119], [9.46, 9.825, 6.482], [9.117, 3.45, 12.571], [7.665, 1.368, 8.313], [1.809, 9.397, 6.223], [8.094, 7.662, 10.024], [6.841, 5.403, 7.205], [6.835, 9.361, 8.232], [8.276, 9.054, 12.264], [0.628, 3.254, 10.164], [6.793, 7.977, 9.087], [0.389, 10.054, 5.698], [3.007, 0.001, 5.99], [3.854, 0.765, 12.364], [3.948, 2.685, 5.981], [3.496, 4.137, 9.297], [1.074, 7.456, 8.426], [0.328, 6.162, 5.661], [9.141, 1.09, 8.988], [9.542, 6.713, 6.539], [2.294, 0.353, 12.66], [3.537, 4.511, 7.754], [3.734, 1.458, 10.869], [4.32, 1.646, 13.619], [0.146, 4.794, 10.414], [3.166, 1.264, 8.146], [1.465, 8.93, 7.786], [0.878, 2.488, 11.596], [3.451, 7.783, 11.516], [2.218, 7.992, 5.461], [10.255, 0.25, 12.435], [7.702, 2.847, 12.201], [8.254, 5.712, 6.425], [1.442, 0.459, 10.17], [6.946, 0.243, 7.362], [1.076, 0.858, 11.738], [11.09, 9.052, 25.416], [4.087, 2.555, 23.847], [9.336, 4.959, 25.843], [9.339, 1.145, 24.328], [11.085, 2.557, 23.844], [5.838, 1.145, 24.331], [1.29, 6.851, 18.213], [9.398, 1.287, 22.079], [4.087, 7.803, 23.831], [2.338, 10.197, 25.848], [7.421, 7.473, 19.689], [9.342, 10.201, 25.849], [11.089, 5.276, 24.028], [7.589, 9.054, 25.42], [7.587, 10.53, 24.038], [2.34, 6.39, 24.311], [5.886, 1.187, 22.162], [7.621, 2.504, 19.595], [5.835, 10.2, 25.853], [2.41, 6.443, 22.212], [11.094, 7.803, 23.828], [4.089, 3.808, 25.429], [7.588, 3.812, 25.424], [9.336, 2.515, 25.8], [4.101, 1.963, 21.449], [11.087, 3.809, 25.426], [11.09, 10.53, 24.032], [8.256, 10.416, 19.486], [5.972, 7.288, 18.309], [3.612, 9.708, 19.271], [5.84, 2.513, 25.804], [10.526, 2.018, 19.583], [7.572, 7.319, 21.759], [2.338, 1.144, 24.326], [11.115, 2.359, 21.623], [10.439, 7.527, 19.792], [2.338, 7.754, 25.786], [11.141, 6.143, 21.31], [2.339, 4.953, 25.844], [1.724, 2.579, 18.538], [7.729, 0.588, 16.859], [3.013, 9.198, 21.068], [7.588, 5.276, 24.023], [9.341, 7.761, 25.782], [7.584, 2.556, 23.844], [4.09, 5.273, 24.03], [3.906, 7.573, 21.679], [9.339, 6.394, 24.309], [2.127, 8.703, 17.833], [5.84, 4.957, 25.845], [9.368, 6.619, 22.181], [4.088, 9.052, 25.419], [2.3, 1.364, 22.211], [8.956, 8.52, 18.837], [2.334, 2.51, 25.801], [5.706, 6.751, 22.147], [7.523, 5.059, 21.075], [7.581, 9.265, 21.622], [7.59, 7.806, 23.83], [2.267, 0.584, 18.481], [2.542, 2.87, 20.245], [10.992, 9.219, 15.652], [8.943, 3.009, 17.022], [5.114, 1.198, 16.093], [5.842, 7.76, 25.782], [5.171, 9.322, 17.713], [7.646, 0.654, 21.338], [4.088, 10.528, 24.035], [10.792, 4.246, 21.349], [4.555, 0.755, 19.949], [5.839, 6.392, 24.309], [9.155, 1.289, 18.259], [9.909, 6.93, 17.354], [2.628, 0.458, 15.772], [10.952, 1.448, 16.962], [4.674, 5.646, 12.472], [3.335, 6.742, 14.414], [1.281, 10.244, 16.854], [6.598, 3.922, 12.815], [0.152, 4.222, 13.822], [6.175, 10.295, 16.452], [3.094, 2.778, 17.006], [5.795, 5.273, 18.753], [6.708, 4.13, 19.876], [7.575, 8.326, 17.28], [5.282, 3.538, 20.777], [4.235, 4.049, 15.112], [1.977, 6.006, 19.747], [6.379, 9.426, 14.983], [9.39, 4.712, 17.217], [2.697, 5.909, 16.933], [3.954, 5.784, 15.688], [5.413, 6.595, 16.364], [8.915, 7.83, 15.436], [1.934, 2.629, 14.535], [9.136, 5.265, 15.488], [10.171, 9.927, 18.01], [8.247, 5.072, 18.51], [4.568, 7.766, 19.645], [3.43, 2.202, 15.313]]}, "run_times": ["melt and quench of 2 cells with the learned potential PET-MAD, 64 runs (172 atoms): 2,232 to 5,396 s each on 4 vCPUs (AMD EPYC, Intel Xeon).", "r²SCAN relaxation, 128 runs (172 atoms): 120 to 1,000 s each on 16 vCPUs (AMD EPYC, Intel Xeon).", "HSE06 single point, 4 runs (172 atoms): 479 to 562 s each on 16 vCPUs (AMD EPYC)."]}